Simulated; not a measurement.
{"formula": "AmB2O4Cl", "space_group": "P-1", "property": "electric field gradients and quadrupole couplings", "method": {"name": "r²SCAN", "program": "dft", "known_error": "In our tests on 74 crystals, none a known magnet or with a U, 83 quadrupole couplings lay typically 10% from the measured ones, but small ones can be far off, and in four salts with nearly degenerate d orbitals Fe's Mössbauer splittings were mostly 1.6 to 3 times too large."}, "notes": ["The gradients are for atoms at rest. Vzz is the tensor's principal value of largest size. A coupling is the size of eQVzz/h, for the isotope's tabulated quadrupole moment Q (Stone, IAEA, INDC(NDS)-0833, 2021). A site's number counts its element's sites in the structure's order.", "Spin–orbit coupling is left out, which can move the gradients at and beside Am. In our tests it moved some heavy elements' by next to nothing, and Bi's in Bi₂Se₃ by over half.", "The gradients are those of the magnetic state, whose order, uneven filling of the orbitals or slight distortion can give a site a gradient or an asymmetry that the structure's symmetry forbids. Where it makes a site's atoms differ, the largest is given. An NQR line leaves out the hyperfine field of that order, which would split it.", "The remaining notes are on the crystal's structure and ground state.", "Nearly all the compounds of Am from which the hull is built are copies of like elements' compounds, so a missing competing phase is likelier than usual.", "A partly filled 5f shell has several states in r²SCAN, and a calculation can end in one that is up to 0.1 eV per atom above the lowest, with another gap and another ranking of the magnetic orders. In our tests against measurement, r²SCAN bound trivalent americium too weakly, by about 0.8 eV for each Am atom, and tetravalent by 0.4. So it can make americium divalent where it really isn't.", "The ground state's moments on americium are the spins alone, without the orbital moments that spin–orbit coupling brings. In trivalent americium, the usual kind, the orbital moment cancels the spin, so americium may really have no moment.", "r²SCAN puts the filled 5f levels of americium too high and the empty ones too low, so the real gap may be much wider than r²SCAN's, as it was by 1.5 to 2 eV in our tests of three dioxides.", "With spin–orbit coupling a gap in r²SCAN is usually too narrow, so it needn't be nearer the real one than the gap without.", "r²SCAN can choose the wrong magnetic order, or give one to a crystal that really has none."], "caution": "Some of these results are doubtful; see the notes after them.", "structure": {"cell": {"a": 4.189, "b": 6.533, "c": 8.037, "alpha": 82.52, "beta": 87.98, "gamma": 71.72}, "sites": [["Am", "2i", 0.2108, 0.0369, 0.2204], ["B", "2i", 0.1733, 0.3457, 0.8515], ["B", "2i", 0.431, 0.4388, 0.1967], ["O", "2i", 0.093, 0.4646, 0.1737], ["O", "2i", 0.169, 0.1473, 0.9185], ["O", "2i", 0.369, 0.7648, 0.7843], ["O", "2i", 0.4886, 0.3697, 0.8163], ["Cl", "2i", 0.1366, 0.2037, 0.5422]], "relaxed_in": "r²SCAN", "starting_structure": "a guess, made by putting other elements into another crystal's structure, with its cell estimated from like compounds, by learned potentials and a fit to DFT's volumes"}, "values": {"sites": {"Am": {"Vzz_1e21_V_per_m2": null}, "B1": {"Vzz_1e21_V_per_m2": 2.72, "asymmetry": 0.4, "isotope": "11B", "quadrupole_coupling_size_MHz": 2.67, "highest_NQR_line_MHz": 1.37}, "B2": {"Vzz_1e21_V_per_m2": 2.47, "asymmetry": 0.53, "isotope": "11B", "quadrupole_coupling_size_MHz": 2.43, "highest_NQR_line_MHz": 1.27}, "O1": {"Vzz_1e21_V_per_m2": 8.39, "asymmetry": 0.39, "isotope": "17O", "quadrupole_coupling_size_MHz": 5.19, "highest_NQR_line_MHz": 1.52}, "O2": {"Vzz_1e21_V_per_m2": -5.41, "asymmetry": 0.7, "isotope": "17O", "quadrupole_coupling_size_MHz": 3.35, "highest_NQR_line_MHz": 0.931}, "O3": {"Vzz_1e21_V_per_m2": 4.35, "asymmetry": 0.79, "isotope": "17O", "quadrupole_coupling_size_MHz": 2.69, "highest_NQR_line_MHz": 0.737}, "O4": {"Vzz_1e21_V_per_m2": 8.18, "asymmetry": 0.67, "isotope": "17O", "quadrupole_coupling_size_MHz": 5.06, "highest_NQR_line_MHz": 1.41}, "Cl": {"Vzz_1e21_V_per_m2": -4.1, "asymmetry": 0.88, "Vzz_axis": "at 78° to its shortest bond (to B)", "isotope": "35Cl", "quadrupole_coupling_size_MHz": 8.09, "highest_NQR_line_MHz": 4.54}}}, "ground_state": {"method": "r²SCAN", "program": "dft", "energy_above_hull_meV_per_atom": 16, "magnetic_order": "ferromagnetic", "kind_of_order_is_decided_in_this_method": false}, "notes_on_the_results": {"notes": ["In 10²¹ V/m², Vzz comes out as +13.2 (asymmetry 0.44) at Am. That isn't given as a value, since the f shell may be partly filled, and this calculation can't be relied on for which of its orbitals are filled.", "By Löwdin's projections, Cl's p orbital along the axis of Vzz holds 1.86 electrons, and the two across it 1.79 each on average. These counts move charge from anions to cations, so they compare only between sites with like neighbours, and to about 0.03 electron. In our tests an imbalance of under 0.2 electron followed the gradient poorly.", "Where the asymmetry is near 1, Vzz's sign and axis say little.", "The remaining notes are on the crystal's structure and ground state.", "The magnetic order is undecided, since the lowest states are too close to rank with confidence."]}, "run_times": {"this_property": ["r²SCAN single point with electric field gradients (16 atoms, 216 k-points, spin-polarised): 57 s on 16 vCPUs (Intel Xeon).", "r²SCAN single point (16 atoms, 216 k-points, spin-polarised): 35 s on 16 vCPUs (AMD EPYC).", "Together these used 25 vCPU-minutes."]}}